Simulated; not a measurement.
{"material": "amorphous SiO₂/largely crystalline HfO₂ with an oxide layer of 50% Dy and 50% V", "family": "dipole layers between amorphous silica and largely crystalline hafnia", "design": {"dopant": "Dy", "codopant": "V", "share": 50}, "added_cations_1e14_per_cm2": {"Dy": 3.63, "V": 3.63}, "method": "Learned potentials made this structure. NEP89 quenched the two films, and PET-MAD relaxed them, and then, with every mass set to 25 u, melted the middle of the stack at 5000 K, held it at 3200 K for 4.5 ps, cooled it to 1400 K in 9 ps and then to 100 K, and relaxed it. r²SCAN in our DFT code at 500 eV (PAW, Γ point, dipole correction) then relaxed it for up to 12 steps, towards 0.12 eV/Å. Atoms tagged 0 stayed where the potentials put them, and those tagged 2 moved as one body. The undoped stacks' and crystalline oxides' values were calculated beforehand in our DFT code, with the same PAW files. A threshold shift is the vacuum step of a blank, which is the same stack with a layer of HfO₂, less this stack's. The learned potential is poor for open 4f shells, so it melted Y in place of Dy, and only the DFT relaxation tells the two apart. There Dy is trivalent, with its 4f electrons held in the core, so their levels are left out of the gap.", "check_against_measurements": "This method missed its check: for six elements, differences between mean shifts were 0.32 V off, where 0.25 was allowed and predicting no change gives 0.44. That supports a large change's direction, and not its size. The other quantities are unchecked. Measured with Dy alone, in other stacks: about −0.25 V from a 1 nm cap, of which an unknown share reached the interface (Van Elshocht et al., Journal of Vacuum Science and Technology B 27, 209, 2009). No measured shift was compared for V.", "limits": "There is no silicon channel, gate metal or fixed charge, and the layer was put at the interface by hand. The potentials have no explicit long-range electrostatics. PET-MAD's energies favour large dipoles more than r²SCAN's do, so it probably exaggerates differences between layers. The slab's free faces can set its gap. The melt's height is fixed by an assumed volume for each oxide, which the added thickness mostly repeats.", "note": "This is one small glass. Its step scatters from glass to glass by 0.6 to 1.2 V, depending on the layer, so only the mean of many is a prediction. A state's shares are as our DFT code divides it among the atoms, and another division would give other shares.", "caution": "Some of these results are doubtful; see the notes after them.", "zero_of_the_shifts": "The blank only adds HfO₂ to HfO₂, which should shift nothing, yet its vacuum step lies 0.26 ± 0.05 V from that of the stack with no layer, for an unknown cause. So the zero of these shifts is unsure by about that much, and those from the blank were mostly more negative than the measured ones.", "threshold_shift_of_all_cells_V": {"mean": -0.297, "standard_error": 0.083, "cells": 126, "mean_from_the_stack_with_no_layer": -0.037}, "r2SCAN": {"vacuum_step_hafnia_less_silica_eV": -3.58, "slab_gap_eV": 0.606, "highest_filled_state_shares": {"O": 0.96, "Si": 0.04, "Hf": 0.0, "Dy": 0.0, "V": 0.0}, "lowest_empty_state_shares": {"O": 0.24, "Si": 0.0, "Hf": 0.03, "Dy": 0.01, "V": 0.72}, "threshold_shift_V": 1.987, "largest_force_left_eV_per_angstrom": 0.115, "dopants": {"Dy": {"effective_coordination_number": 4.95, "oxygen_bond_angstrom": 2.233, "share_of_its_oxygens_on_Si": 0.25, "share_of_its_oxygens_on_Hf": 0.65}, "V": {"effective_coordination_number": 3.74, "oxygen_bond_angstrom": 1.723, "share_of_its_oxygens_on_Si": 0.11, "share_of_its_oxygens_on_Hf": 0.56}}, "Si_O_Si_bridges": 41, "oxygens_on_one_Si": 14, "O_O_bonds": 0}, "structure_from_the_learned_potentials": {"cell_angstrom": [10.5, 10.5, 30.0], "elements": "O O O Si O Si O Si O O O Si Si O Si O Si O O Si O O O Si Si O O O Si Si O Si O Si O Si O Si O Si O O Si O Si O O O O Si O O O O O O O O O O Si O Si O Si O O O O O Si O O O O O Hf O Hf Hf Hf Hf O O O O Hf O O Hf O O Hf O O Hf O O Hf O O O Hf O O O O Hf O Hf Hf O O O Hf O Hf O Hf O Hf O O Hf O O O O O O O O O O Hf Hf O Hf O Hf O O Hf O O Dy O O O O O Dy V O V O O Dy V V O Dy O O O O O O", "tags": "000101100101110000010110110111000110101010011011010010101100001101010001111121112211212122222212221121112121221222111212111222212112112122122112111111111111111111111111", "positions_angstrom": [[5.747, 2.725, 7.81], [1.735, 3.892, 5.842], [0.318, 4.396, 7.988], [6.294, 3.032, 9.276], [6.294, 5.914, 7.671], [4.882, 3.832, 11.686], [0.096, 2.022, 12.709], [0.259, 4.372, 6.361], [9.318, 0.576, 5.58], [7.946, 5.728, 12.67], [5.131, 6.697, 5.575], [10.044, 9.428, 13.763], [0.754, 5.298, 9.308], [9.947, 9.979, 12.23], [8.843, 1.992, 6.24], [10.344, 5.91, 5.958], [7.461, 5.685, 8.773], [9.013, 8.357, 6.22], [1.593, 8.544, 7.944], [5.336, 8.973, 11.842], [6.5, 4.325, 5.62], [5.256, 8.782, 10.217], [8.153, 1.36, 12.263], [5.953, 2.95, 6.222], [1.66, 7.526, 9.207], [6.406, 7.817, 12.278], [3.918, 0.04, 8.807], [2.24, 5.997, 9.014], [8.076, 5.023, 14.122], [4.05, 8.919, 9.19], [9.634, 3.344, 5.75], [9.035, 6.769, 6.422], [1.346, 0.962, 8.613], [0.481, 3.158, 17.194], [5.877, 2.671, 12.316], [6.416, 5.857, 6.041], [0.202, 6.904, 9.626], [2.049, 9.017, 6.462], [6.765, 1.694, 10.056], [10.226, 0.905, 8.643], [7.182, 6.386, 10.198], [4.352, 7.884, 7.914], [3.193, 3.701, 6.57], [0.6, 4.396, 10.588], [6.727, 6.316, 11.764], [0.735, 9.336, 5.604], [2.737, 8.388, 10.061], [5.439, 5.344, 12.012], [9.304, 1.963, 7.809], [6.634, 1.397, 11.663], [8.743, 6.346, 7.995], [9.842, 10.011, 7.917], [0.941, 2.725, 15.707], [4.4, 3.028, 5.657], [5.913, 10.494, 11.954], [3.531, 5.275, 7.051], [5.07, 3.711, 10.066], [3.394, 3.539, 12.119], [7.236, 1.981, 5.905], [2.794, 10.474, 6.569], [9.833, 9.723, 6.316], [7.792, 6.409, 5.467], [9.677, 1.012, 11.783], [5.923, 9.983, 14.465], [3.943, 6.858, 6.677], [9.839, 1.094, 10.193], [7.516, 4.09, 9.09], [0.612, 8.265, 13.774], [2.828, 7.73, 5.864], [3.059, 2.506, 7.692], [2.815, 0.906, 7.922], [3.952, 8.705, 12.626], [9.392, 2.599, 20.89], [2.376, 0.17, 20.572], [0.949, 2.36, 18.6], [8.094, 0.282, 18.533], [0.547, 5.609, 24.103], [2.292, 2.686, 20.866], [9.861, 2.027, 14.688], [0.454, 1.268, 20.422], [2.298, 8.273, 22.998], [7.546, 5.61, 24.103], [4.031, 2.534, 18.802], [6.91, 8.835, 16.616], [7.547, 6.862, 22.519], [3.636, 10.448, 18.305], [9.296, 8.273, 23.001], [5.805, 0.296, 20.199], [7.544, 4.138, 22.715], [5.793, 3.022, 23.005], [0.545, 9.388, 22.715], [9.294, 4.462, 24.53], [7.547, 0.357, 24.109], [7.544, 1.611, 22.527], [5.652, 7.976, 20.82], [0.546, 0.356, 24.109], [5.801, 9.71, 24.53], [2.296, 4.459, 24.533], [2.233, 9.096, 19.186], [6.011, 3.396, 17.064], [7.549, 9.39, 22.712], [3.95, 7.858, 18.7], [7.54, 6.572, 20.394], [6.522, 4.469, 14.512], [5.791, 1.654, 24.481], [5.678, 6.187, 16.565], [2.294, 6.902, 24.471], [7.596, 1.929, 17.251], [5.796, 6.904, 24.473], [4.045, 5.609, 24.101], [4.088, 1.276, 20.522], [4.043, 4.136, 22.713], [9.294, 9.708, 24.533], [9.298, 1.652, 24.481], [2.503, 7.721, 13.642], [7.204, 5.522, 18.66], [5.866, 4.086, 19.211], [2.293, 1.649, 24.484], [0.512, 6.626, 20.382], [5.793, 4.464, 24.527], [4.114, 6.659, 20.422], [3.824, 4.605, 15.718], [2.156, 5.396, 20.506], [2.294, 3.019, 23.008], [0.546, 6.861, 22.518], [4.046, 6.862, 22.518], [2.298, 9.707, 24.528], [7.594, 8.154, 19.135], [9.298, 6.902, 24.475], [2.966, 7.717, 15.531], [2.366, 8.003, 20.887], [0.546, 1.609, 22.526], [5.785, 5.447, 20.726], [10.459, 0.142, 14.736], [9.294, 3.021, 23.007], [2.398, 3.883, 19.253], [4.043, 1.61, 22.526], [5.799, 8.273, 22.999], [8.041, 1.077, 15.449], [4.048, 0.356, 24.108], [4.051, 9.389, 22.714], [9.592, 8.186, 20.615], [7.692, 1.376, 20.479], [0.546, 4.136, 22.716], [9.362, 2.912, 16.999], [2.972, 6.37, 17.031], [1.275, 4.565, 17.626], [9.252, 0.135, 20.711], [8.511, 6.0, 15.309], [3.466, 1.597, 16.054], [1.29, 7.365, 18.62], [5.79, 9.262, 18.606], [7.286, 9.854, 15.224], [8.501, 9.021, 14.267], [4.256, 1.326, 17.376], [4.031, 5.108, 18.807], [9.563, 8.539, 17.716], [7.929, 6.936, 17.041], [5.468, 4.68, 15.873], [9.224, 9.314, 19.122], [5.865, 0.717, 17.143], [1.428, 4.061, 12.48], [5.653, 2.79, 20.888], [9.073, 3.766, 14.066], [9.34, 5.64, 20.322], [7.422, 2.759, 19.068], [0.446, 10.113, 19.031], [2.116, 5.925, 13.2]]}, "structure_after_r2SCAN": {"cell_angstrom": [10.5, 10.5, 30.0], "elements": "O O O Si O Si O Si O O O Si Si O Si O Si O O Si O O O Si Si O O O Si Si O Si O Si O Si O Si O Si O O Si O Si O O O O Si O O O O O O O O O O Si O Si O Si O O O O O Si O O O O O Hf O Hf Hf Hf Hf O O O O Hf O O Hf O O Hf O O Hf O O Hf O O O Hf O O O O Hf O Hf Hf O O O Hf O Hf O Hf O Hf O O Hf O O O O O O O O O O Hf Hf O Hf O Hf O O Hf O O Dy O O O O O Dy V O V O O Dy V V O Dy O O O O O O", "tags": "000101100101110000010110110111000110101010011011010010101100001101010001111121112211212122222212221121112121221222111212111222212112112122122112111111111111111111111111", "positions_angstrom": [[5.747, 2.725, 7.81], [1.735, 3.892, 5.842], [0.318, 4.396, 7.988], [6.316, 3.019, 9.268], [6.294, 5.914, 7.671], [5.017, 3.822, 11.736], [0.229, 2.157, 12.708], [0.259, 4.372, 6.361], [9.318, 0.576, 5.58], [8.13, 5.807, 12.66], [5.131, 6.697, 5.575], [10.291, 9.602, 13.864], [0.798, 5.306, 9.274], [10.124, 10.116, 12.334], [8.843, 1.992, 6.24], [10.344, 5.91, 5.958], [7.461, 5.685, 8.773], [9.013, 8.357, 6.22], [1.593, 8.544, 7.944], [5.462, 8.996, 11.804], [6.5, 4.325, 5.62], [5.298, 8.794, 10.198], [8.278, 1.443, 12.282], [5.953, 2.95, 6.222], [1.686, 7.528, 9.199], [6.505, 7.828, 12.281], [3.918, 0.04, 8.807], [2.281, 6.008, 8.99], [8.291, 5.183, 14.141], [4.069, 8.923, 9.182], [9.634, 3.344, 5.75], [9.035, 6.769, 6.422], [1.346, 0.962, 8.613], [0.879, 3.436, 17.285], [6.0, 2.656, 12.358], [6.416, 5.857, 6.041], [0.235, 6.895, 9.631], [2.049, 9.017, 6.462], [6.838, 1.698, 10.055], [10.226, 0.905, 8.643], [7.244, 6.401, 10.2], [4.352, 7.884, 7.914], [3.193, 3.701, 6.57], [0.72, 4.398, 10.565], [6.856, 6.332, 11.768], [0.735, 9.336, 5.604], [2.764, 8.382, 10.07], [5.614, 5.319, 12.051], [9.304, 1.963, 7.809], [6.767, 1.412, 11.66], [8.743, 6.346, 7.995], [9.842, 10.011, 7.917], [1.27, 2.918, 15.807], [4.4, 3.028, 5.657], [6.108, 10.478, 11.95], [3.531, 5.275, 7.051], [5.112, 3.67, 10.117], [3.543, 3.569, 12.238], [7.236, 1.981, 5.905], [2.794, 10.474, 6.569], [9.833, 9.723, 6.316], [7.792, 6.409, 5.467], [9.796, 1.113, 11.804], [6.278, 10.451, 14.533], [3.943, 6.858, 6.677], [9.894, 1.11, 10.213], [7.516, 4.09, 9.09], [0.786, 8.38, 13.881], [2.828, 7.73, 5.864], [3.059, 2.506, 7.692], [2.815, 0.906, 7.922], [4.096, 8.803, 12.638], [9.838, 2.884, 20.964], [2.837, 0.499, 20.602], [1.361, 2.634, 18.69], [8.556, 0.635, 18.57], [0.996, 5.924, 24.175], [2.755, 3.014, 20.948], [10.235, 2.212, 14.714], [0.882, 1.537, 20.498], [2.747, 8.588, 23.071], [7.995, 5.924, 24.175], [4.4, 2.78, 18.812], [7.131, 9.179, 16.72], [7.996, 7.176, 22.592], [4.035, 10.643, 18.273], [9.745, 8.587, 23.074], [6.236, 0.64, 20.26], [7.993, 4.452, 22.788], [6.242, 3.337, 23.077], [0.994, 9.703, 22.788], [9.744, 4.776, 24.603], [7.996, 0.672, 24.181], [7.993, 1.926, 22.6], [6.067, 8.346, 20.865], [0.995, 0.671, 24.182], [6.25, 10.025, 24.603], [2.745, 4.774, 24.605], [2.649, 9.389, 19.256], [6.511, 3.849, 17.174], [7.998, 9.705, 22.784], [4.353, 8.105, 18.781], [8.127, 6.942, 20.453], [6.726, 4.672, 14.545], [6.24, 1.968, 24.554], [6.024, 6.555, 16.607], [2.743, 7.216, 24.543], [7.993, 2.387, 17.3], [6.245, 7.219, 24.545], [4.494, 5.924, 24.173], [4.531, 1.634, 20.595], [4.492, 4.451, 22.785], [9.743, 10.023, 24.606], [9.747, 1.966, 24.554], [2.668, 7.817, 13.638], [7.687, 5.949, 18.705], [6.381, 4.487, 19.304], [2.742, 1.964, 24.556], [0.939, 6.946, 20.464], [6.242, 4.778, 24.599], [4.584, 6.952, 20.505], [4.172, 4.854, 15.955], [2.588, 5.72, 20.548], [2.743, 3.334, 23.08], [0.995, 7.176, 22.59], [4.495, 7.177, 22.59], [2.748, 10.022, 24.601], [8.057, 8.546, 19.19], [9.747, 7.217, 24.547], [3.215, 7.817, 15.51], [2.794, 8.32, 20.967], [0.995, 1.924, 22.598], [6.322, 5.823, 20.819], [10.793, 0.327, 14.786], [9.743, 3.336, 23.079], [2.833, 4.183, 19.321], [4.492, 1.925, 22.598], [6.248, 8.588, 23.071], [8.456, 1.366, 15.591], [4.497, 0.671, 24.181], [4.5, 9.704, 22.787], [9.915, 8.398, 20.769], [8.134, 1.678, 20.557], [0.995, 4.451, 22.788], [9.751, 3.318, 17.187], [3.338, 6.664, 17.138], [1.72, 4.826, 17.685], [9.661, 0.415, 20.772], [8.71, 6.212, 15.299], [3.875, 1.882, 16.077], [1.658, 7.685, 18.688], [6.146, 9.55, 18.729], [7.584, 10.221, 15.363], [8.766, 9.259, 14.488], [4.618, 1.57, 17.42], [4.514, 5.37, 18.961], [9.904, 8.974, 17.634], [8.254, 7.308, 16.976], [5.812, 5.021, 15.966], [9.564, 9.685, 19.07], [6.281, 1.119, 17.255], [1.59, 4.18, 12.425], [6.053, 3.151, 20.959], [9.282, 3.917, 14.201], [9.822, 5.869, 20.383], [7.85, 3.074, 19.171], [0.85, 10.349, 19.158], [2.276, 6.036, 13.174]]}, "notes_on_the_results": {"known_limit": "Where our DFT code holds a lanthanide's 4f shell in the core, it uses pslibrary's PAW files with an added f projector. That projector was set by agreement with VASP, so a repeat in VASP isn't wholly independent. "}, "run_times": ["melt and quench of 2 cells with the learned potential PET-MAD, 64 runs (168 atoms): 2,543 to 5,725 s each on 4 vCPUs (AMD EPYC, Intel Xeon).", "r²SCAN relaxation in our DFT code, 128 runs (168 atoms): 115 to 1,198 s each on 16 vCPUs (AMD EPYC, Intel Xeon).", "HSE06 single point in our DFT code, 4 runs (168 atoms): 693 to 1,513 s each on 16 vCPUs (AMD EPYC, Intel Xeon)."]}